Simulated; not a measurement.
{"formula": "SrGeN2", "space_group": "P2_1/c", "property": "relaxed structure and formation energy", "method": {"name": "r²SCAN", "program": "dft", "known_error": "On compounds other than oxides and halides in our tests, it missed measured formation enthalpies by 0.06 eV per atom and volumes by 1.6% on average. Its competing phases and elements may have used any of our builds. Put on one zero, their energies agreed within 0.13 meV per atom in nine of ten, but about one magnetic run in fifty ended in another state."}, "notes": ["A learned potential took the relaxation's first steps, and DFT finished it. No distortion of lower symmetry was looked for, except any that an order of spins or orbitals brings, so the crystal may be unstable against one.", "The hull is built from a list of measured and predicted phases of these elements, in the same method. Most of those were relaxed by a learned potential and then loosely by DFT, which in a few left the potential's cell as it was.", "A label such as N1 counts that element's sites, in the structure's order.", "The formation energy is relative to fcc Sr (ferromagnetic in r²SCAN, unlike the real metal; the moments lower that metal by about 8 meV per Sr atom), diamond Ge and N₂ molecules.", "The gap in r²SCAN is typically 20 to 30% too narrow, by our tests."], "structure": {"cell": {"a": 5.958, "b": 7.81, "c": 5.611, "beta": 111.27}, "sites": [["Sr", "4e", 0.1542, 0.0956, 0.3255], ["Ge", "4e", 0.399, 0.6441, 0.4078], ["N", "4e", 0.2731, 0.0795, 0.9237], ["N", "4e", 0.2954, 0.6821, 0.0605]], "relaxed_in": "r²SCAN", "before_relaxation": {"source": "a calculated one from the Open Quantum Materials Database", "space_group": "P2_1/c", "cell": {"a": 5.974, "b": 7.754, "c": 5.629, "beta": 110.96}, "sites": [["Sr", "4e", 0.151, 0.0963, 0.3226], ["Ge", "4e", 0.3956, 0.645, 0.4078], ["N", "4e", 0.2748, 0.0839, 0.9258], ["N", "4e", 0.282, 0.6828, 0.0595]]}}, "values": {"formation_energy_eV_per_atom": -0.705, "energy_above_hull_meV_per_atom": 30, "cohesive_energy_eV_per_atom": 4.52, "band_gap_eV": 3.21, "gap_is_direct": false, "least_direct_gap_eV": 3.28, "density_g_per_cm3": 5.14, "volume_Å3_per_atom": 15.21, "magnetic_order": "none", "dimensions_of_bonding": 3, "is_polar": false, "nearest_neighbours_Å": {"Ge–N": 1.83, "Sr–N": 2.52}, "neighbours": {"Sr": "8 N at 2.52 to 3.27 Å and 2 Ge at 3.10 and 3.25 Å [1 more N at 3.78 Å]", "Ge": "4 N at 1.83 to 1.92 Å and 1 Ge at 2.58 Å [GeN₄ tetrahedron, angles 95 to 117°]", "N1": "2 Ge at 1.90 and 1.92 Å (85° apart) and 4 Sr (3 at 2.60 to 2.78 and 1 at 3.17 Å)", "N2": "2 Ge at 1.83 and 1.84 Å (125° apart) and 4 Sr (1 at 2.52 and 3 at 3.05 to 3.27 Å)"}, "shortest_distances_of_other_pairs_Å": {"Sr–Sr": 3.47}, "lowest_mixture_of_other_formulas": [{"formula": "Sr5Ge2N6", "space_group": "C2/c", "share_of_atoms": 0.542, "formation_energy_eV_per_atom": -0.806, "structure_is_from": "the Materials Project"}, {"formula": "SrGe6N8", "space_group": "Imm2", "share_of_atoms": 0.417, "formation_energy_eV_per_atom": -0.326, "structure_is_by_analogy": true}, {"formula": "SrN2", "space_group": "I4/mmm", "share_of_atoms": 0.042, "formation_energy_eV_per_atom": -0.654, "structure_is_from": "the Materials Project"}], "energy_above_that_mixture_meV_per_atom": -105}, "notes_on_the_results": {"notes": ["Through its 8 N, Sr shares faces with 3 Sr and 1 Ge, edges with 4 Sr and 3 Ge, and corners with 6 Sr and 7 Ge. Through its 4 N, Ge shares a face with 1 Sr, edges with 3 Sr and 1 Ge, and corners with 7 Sr and 2 Ge (Ge–N–Ge 125°).", "The crystal lies 30 meV per atom above another structure of this formula, one from Alexandria in space group C2/c. That structure has a formation energy of −0.735 eV per atom and 14.1 Å³ per atom, and is listed with 32 atoms in its primitive cell. On its own mesh of k-points, that structure's gap is 2.9 eV in r²SCAN.", "The relaxed crystal is itself among the listed phases, one built by analogy with a form of SrSiN₂.", "No moments survive from a start with parallel spins.", "The band gap is indirect, from a point near k = (0.15, 0.43, −0.14) to Γ. The least direct gap lies at Γ. Here k is in the reciprocal axes of the conventional cell."]}, "run_times": {"relaxation_and_ground_state": ["The learned potential PET-MAD, first guess at the structure, which DFT may not use (16 atoms): 13 s on 4 vCPUs (AMD EPYC).", "r²SCAN single point (16 atoms, 40 k-points, spin-polarised): 17 s on 4 vCPUs (AMD EPYC).", "r²SCAN single point (16 atoms, 160 k-points): 7 s on 16 vCPUs (AMD EPYC).", "r²SCAN relaxation (16 atoms, 40 k-points, 6 steps): 10 s on 16 vCPUs (AMD EPYC).", "r²SCAN single point with band energies (16 atoms, 40 k-points, bands at 109 k-points): 11 s on 16 vCPUs (AMD EPYC).", "r²SCAN single point with band energies, 2 runs (16 atoms, 40 k-points): 12 s (bands at 31 k-points) and 13 s (bands at 26 k-points) on 4 vCPUs (AMD EPYC).", "Together these used 11 vCPU-minutes."]}}